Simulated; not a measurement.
{"formula": "Y6Si2Te3Se", "space_group": "C2/m", "property": "band gap", "method": {"name": "HSE06, without phonons or spin–orbit coupling, but for the values that name the coupling", "program": "dft", "known_error": "In our tests HSE06 closed several narrow gaps, of up to 0.3 eV, and an optical one of 0.75 eV. A zero can also be false where the real crystal has a lower symmetry."}, "notes": ["The calculation keeps the crystal's symmetry, so it could miss a gap that needs orbitals or charges to order, or atoms to pair."], "values": {"band_gap_eV": 0.0, "band_gap_with_spin_orbit_eV": 0.0}, "structure": {"cell": {"a": 18.576, "b": 4.195, "c": 8.553, "beta": 104.64}, "sites": [["Y", "4i", 0.1649, 0, 0.6082], ["Y", "4i", 0.1737, 0, 0.0661], ["Y", "4i", 0.4884, 0, 0.2563], ["Si", "4i", 0.3334, 0, 0.1676], ["Te", "2a", 0, 0, 0], ["Te", "4i", 0.337, 0, 0.6651], ["Se", "2c", 0, 0, 0.5]], "relaxed_in": "r²SCAN+rVV10", "starting_structure": "a calculated one from the Alexandria database"}, "ground_state": {"method": "r²SCAN+rVV10", "program": "dft", "energy_above_hull_meV_per_atom": 11, "band_gap_eV": 0.0, "band_gap_with_spin_orbit_eV": 0.0, "magnetic_order": "none"}, "notes_on_the_results": {"notes": ["When HSE06 is made self-consistent with spin–orbit coupling, there is still no gap."]}, "run_times": {"this_property": ["HSE06 single point with band energies (12 atoms, 80 k-points, bands at 10 k-points): 29 s on 32 vCPUs (AMD EPYC).", "r²SCAN+SOC single point with band energies (12 atoms, 96 k-points, with a search for the band edges over many further k-points): 41 s on 16 vCPUs (AMD EPYC).", "HSE06+SOC single point with band energies (12 atoms, 80 k-points, bands at 4 k-points): 4.8 min on 32 vCPUs (AMD EPYC).", "r²SCAN single point (12 atoms, 36 k-points): 10 s on 4 vCPUs (AMD EPYC).", "r²SCAN single point (12 atoms, 288 k-points): 11 s on 16 vCPUs (AMD EPYC).", "r²SCAN single point with band energies (12 atoms, 160 k-points, bands at 225 k-points): 20 s on 16 vCPUs (AMD EPYC).", "Together these used 3.1 vCPU-hours."]}}